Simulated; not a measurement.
{"formula": "ScCu2In", "space_group": "P6_3/mmc", "property": "plasma frequency and Fermi velocity", "method": {"name": "r²SCAN", "program": "The DFT code and BoltzTraP2 26.3.1", "known_error": "In our tests on 28 metals, its plasma frequencies missed the measured ones by 13% in the median and were mostly too high, most of all in the magnets Fe and FeSn, at 1.7 and 2.6 times the measured."}, "notes": ["BoltzTraP2 interpolated the bands from 2093 irreducible k-points. The sums over the Fermi surface are at 300 K, without spin–orbit coupling. The plasma frequency is Drude's, unscreened. All electrons are taken to have one mean free path λ, which isn't calculated. Correlations that make electrons heavier are left out."], "caution": "The crystal's structure or ground state is in some doubt; see the notes after the results.", "values": {"plasma_frequency_eV": 2.78, "rms_fermi_velocity_1e5_m_per_s": 3.73, "resistivity_times_mean_free_path_1e-16_ohm_m2": 25.2, "lowest_plasma_frequency_eV": 2.76, "highest_plasma_frequency_eV": 2.82, "resistivity_times_mean_free_path_along_best_axis_1e-16_ohm_m2": 24.7, "resistivity_times_mean_free_path_along_worst_axis_1e-16_ohm_m2": 25.4}, "structure": {"cell": {"a": 4.492, "c": 7.6}, "sites": [["Sc", "2a", 0, 0, 0], ["Cu", "4f", "1/3", "2/3", 0.597], ["In", "2c", "1/3", "2/3", 0.25]], "relaxed_in": "r²SCAN", "starting_structure": "a calculated one from the Open Quantum Materials Database"}, "ground_state": {"method": "r²SCAN", "program": "dft", "energy_above_hull_meV_per_atom": 73, "magnetic_order": "none"}, "notes_on_the_results": {"notes": ["The plasma frequency is 2.76 eV in the ab plane and 2.82 along c, with a root mean square of 2.78. On their own k-mesh, these sums have 0.35 states per eV and atom at the Fermi level.", "The resistivity times λ is 25.4 × 10⁻¹⁶ Ω m² in the ab plane and 24.7 along c, with a harmonic mean of 25.2.", "The remaining notes are on the crystal's structure and ground state.", "Another structure of this formula, a measured one (COD 1524629) in space group Fm-3m, lies 64 meV per atom below the crystal."]}, "run_times": {"this_property": ["r²SCAN single point with band energies, 2 runs (8 atoms, 486 k-points): 22 s (bands at 64 k-points) and 27 s (bands at 135 k-points) on 4 vCPUs (Intel Xeon).", "r²SCAN single point with band energies, 8 runs (8 atoms, 486 k-points): from 8 s (bands at 320 k-points) to 50 s (bands at 1,047 k-points) on 16 vCPUs, summing to 2.6 min.", "BoltzTraP2, band interpolation and Boltzmann transport, 5 runs (8 atoms, 5 bands): from 3 s (64 irreducible k-points) to 46 s (2,093 irreducible k-points) on 4 vCPUs (AMD EPYC), summing to 66 s.", "Together these used 49 vCPU-minutes."]}}